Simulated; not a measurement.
{"formula": "HfS3", "space_group": "Cmcm", "property": "Raman spectrum", "method": {"name": "harmonic modes at Γ, from force constants by displacements in r²SCAN+rVV10, and Born charges and Raman tensors by perturbation theory in r²SCAN, with Placzek's formula for a powder's areas at 532 nm and 300 K, off resonance", "program": "The DFT code, with our own scripts for the modes, their symmetries and their areas", "known_error": "In our tests on 40 insulators, half of 110 measured Raman lines were met within 1.4%, and nine in ten within 7%; the line of largest area was the one that is measured strongest in 8 of 10 crystals (whose spectra we took from memory), and no efficiency was set against a measured one."}, "notes": ["Strongest means of largest area. Widths aren't calculated, and a narrow line may stand taller.", "Only a few kinds of bond are examined in naming a mode's motion, so it may also stretch others.", "Wavevectors q are in the reciprocal axes of the conventional cell. After ≡ comes the shortest equivalent one.", "The values leave out spin–orbit coupling.", "The remaining notes are on the crystal's structure and ground state.", "The gap in r²SCAN+rVV10 is typically 20 to 30% too narrow, by our tests."], "caution": "Some of these results are doubtful; see the notes after them.", "structure": {"cell": {"a": 5.1, "b": 18.193, "c": 3.596}, "sites": [["Hf", "4c", 0, 0.1742, 0.25], ["S", "4c", 0, 0.7239, 0.25], ["S", "8g", 0.2042, 0.9111, 0.25]], "relaxed_in": "r²SCAN+rVV10", "starting_structure": "a calculated one from the Alexandria database"}, "values": {"lines_allowed_by_symmetry": 12, "strongest_line_cm-1": 529, "strongest_line_percent_of_area": 61, "strongest_line_efficiency_1e-9_per_cm_per_sr": 5700, "total_efficiency_1e-9_per_cm_per_sr": 9200, "lines": [{"frequency_cm-1": 61, "symmetry": "B1g", "area_percent_of_strongest": 3, "kinetic_energy_and_motion": "S 69%, Hf 31%"}, {"frequency_cm-1": 80, "symmetry": "B3g", "area_percent_of_strongest": "<1", "kinetic_energy_and_motion": "Hf 76%, S 24%"}, {"frequency_cm-1": 88, "symmetry": "B1g", "area_percent_of_strongest": "<1", "kinetic_energy_and_motion": "Hf 52%, S 48%"}, {"frequency_cm-1": 118, "symmetry": "B2g", "area_percent_of_strongest": 6, "kinetic_energy_and_motion": "S 100%; turns S₂ groups"}, {"frequency_cm-1": 124, "symmetry": "Ag", "area_percent_of_strongest": 10, "kinetic_energy_and_motion": "Hf 76%, S 24%"}, {"frequency_cm-1": 216, "symmetry": "B3g", "area_percent_of_strongest": 5, "kinetic_energy_and_motion": "S 76%, Hf 24%; shifts S₂ groups"}, {"frequency_cm-1": 242, "symmetry": "B3g", "area_percent_of_strongest": 2, "kinetic_energy_and_motion": "S 100%"}, {"frequency_cm-1": 250, "symmetry": "B1g", "area_percent_of_strongest": 2, "kinetic_energy_and_motion": "S 84%, Hf 16%; stretches Hf–S"}, {"frequency_cm-1": 265, "symmetry": "Ag", "area_percent_of_strongest": 25, "kinetic_energy_and_motion": "S 80%, Hf 20%; shifts S₂ groups"}, {"frequency_cm-1": 322, "symmetry": "Ag", "area_percent_of_strongest": 7, "kinetic_energy_and_motion": "S 96%; stretches Hf–S"}, {"frequency_cm-1": 334, "symmetry": "B1g", "area_percent_of_strongest": 2, "kinetic_energy_and_motion": "S 98%; stretches Hf–S"}, {"frequency_cm-1": 529, "symmetry": "Ag", "area_percent_of_strongest": 100, "kinetic_energy_and_motion": "S 99%; stretches S–S"}], "optical_modes_by_where_symmetry_allows_them": {"Raman": "4Ag + 4B1g + B2g + 3B3g", "infrared": "2B1u + 3B2u + 3B3u", "neither Raman nor infrared": "Au"}, "mean_electronic_permittivity": 6.6}, "ground_state": {"method": "r²SCAN+rVV10", "program": "dft", "energy_above_hull_meV_per_atom": 8, "magnetic_order": "none"}, "notes_on_the_results": {"notes": ["In the vibration at 529 cm⁻¹, with the largest move of an atom taken as 0.1 Å, the first-order changes of length include +0.20 Å for S–S (2.08 Å long) and 0.00 to +0.05 Å for Hf–S (2.58 to 2.71 Å long, and changing most at 2.59).", "For the three strongest lines, the sites with at least 15% of the kinetic energy are: S2 (99%) in the Ag line at 529 cm⁻¹; S2 (79%) and Hf (20%) in the Ag line at 265 cm⁻¹; Hf (76%) and S2 (22%) in the Ag line at 124 cm⁻¹. An element's sites are numbered in the structure's order.", "With a least direct gap of only 1.23 eV in r²SCAN+rVV10, the Raman strengths are rough, and in our test a gap of 1.2 eV gave ZnO the wrong strongest line. They grow fast as a gap narrows, so any error in the gap shows in them, and a laser of 2.33 eV that is near the real gap, or above it, gives other strengths, by resonance.", "Its harmonic spectrum, by frozen waves, has a mode of 18i cm⁻¹ at the zone-boundary point q = (1, 0, 0) ≡ (0, 1, 0), so the crystal may distort at 0 K, and all of this is for the undistorted structure.", "The remaining notes are on the crystal's structure and ground state.", "The crystal lies 8 meV per atom above another structure of this formula, one from the Materials Project in space group P2_1/m."]}, "run_times": {"this_property": ["r²SCAN+rVV10 finite-difference Γ-point phonons with their ground state (8 atoms, 140 k-points): 42 s on 16 vCPUs (AMD EPYC).", "r²SCAN DFPT permittivity and Born charges with their ground state (8 atoms, 140 k-points, 480-point k-mesh for the density and further k-points of its own for the field's response): 40 s on 16 vCPUs (AMD EPYC).", "r²SCAN DFPT Raman tensors and χ⁽²⁾ with their ground state (8 atoms, 60 k-points, 384-point k-mesh for the density and further k-points of its own for the field's response): 2.9 min on 16 vCPUs (AMD EPYC).", "Together these used 67 vCPU-minutes."]}}